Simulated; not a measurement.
{"formula": "La8ZnGa2", "space_group": "C2/m", "property": "electric field gradients and quadrupole couplings", "method": {"name": "r²SCAN", "program": "dft", "known_error": "In our tests on 74 crystals, 83 quadrupole couplings of various elements lay typically 10% from the measured ones, and within 25% four times in five, though small ones can be far off."}, "notes": ["The gradients are for atoms at rest. Vzz is the tensor's principal value of largest size. A coupling is the size of eQVzz/h, for the isotope's tabulated quadrupole moment Q (Stone, IAEA, INDC(NDS)-0833, 2021). A site's number counts its element's sites in the structure's order."], "caution": "Some of these results are doubtful; see the notes after them.", "values": {"sites": {"La1": {"Vzz_1e21_V_per_m2": -1.23, "asymmetry": 0.45, "isotope": "139La", "quadrupole_coupling_size_MHz": 6.15, "highest_NQR_line_MHz": 1.29}, "La2": {"Vzz_1e21_V_per_m2": -13.1, "asymmetry": 0.38, "isotope": "139La", "quadrupole_coupling_size_MHz": 65.1, "highest_NQR_line_MHz": 13.7}, "La3": {"Vzz_1e21_V_per_m2": -9.49, "asymmetry": 0.07, "isotope": "139La", "quadrupole_coupling_size_MHz": 47.2, "highest_NQR_line_MHz": 10.1}, "La4": {"Vzz_1e21_V_per_m2": -11.8, "asymmetry": 0.46, "isotope": "139La", "quadrupole_coupling_size_MHz": 58.6, "highest_NQR_line_MHz": 12.3}, "Zn": {"Vzz_1e21_V_per_m2": -2.29, "asymmetry": 0.13, "isotope": "67Zn", "quadrupole_coupling_size_MHz": 6.76, "highest_NQR_line_MHz": 2.02}, "Ga": {"Vzz_1e21_V_per_m2": -1.92, "asymmetry": 0.25, "Vzz_axis": "along b", "isotope": "69Ga", "quadrupole_coupling_size_MHz": 7.93, "highest_NQR_line_MHz": 4.0}}}, "structure": {"cell": {"a": 19.282, "b": 5.15, "c": 7.217, "beta": 108.94}, "sites": [["La", "4i", 0.0875, 0, 0.4635], ["La", "4i", 0.1628, 0, 0.9762], ["La", "4i", 0.296, 0, 0.6843], ["La", "4i", 0.4871, 0, 0.2309], ["Zn", "2a", 0, 0, 0], ["Ga", "4i", 0.3245, 0, 0.2794]], "relaxed_in": "r²SCAN", "starting_structure": "a calculated one from the Alexandria database"}, "ground_state": {"method": "r²SCAN", "program": "dft", "energy_above_hull_meV_per_atom": 28, "magnetic_order": "none"}, "notes_on_the_results": {"notes": ["By Löwdin's projections, Ga's p orbital along the axis of Vzz holds 0.81 electrons, and the two across it 0.79 each on average. These counts move charge from anions to cations, so they compare only between sites with like neighbours, and to about 0.03 electron. In our tests an imbalance of under 0.2 electron followed the gradient poorly.", "At La1, La2, La3, La4 and Zn, a coarser mesh of k-points may change the gradient by up to a quarter, or by 0.04 × 10²¹ V/m² where it is small."]}, "run_times": {"this_property": ["r²SCAN single point with electric field gradients, 2 runs (11 atoms): 17 s (315 k-points) and 32 s (588 k-points) on 16 vCPUs (AMD EPYC).", "r²SCAN single point (11 atoms, 315 k-points): 25 s on 16 vCPUs (AMD EPYC).", "Together these used 20 vCPU-minutes."]}}